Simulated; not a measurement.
{"formula": "MgZnSe2", "space_group": "P-4m2", "property": "a dopant's or impurity's charge states, levels and formation energy", "of": {"defect": "K on Zn's site"}, "series": ["Guests on Zn's site in MgZnSe2 (P-4m2)", "K on Zn's site in different crystals"], "results": {"r²SCAN+rVV10": {"method": {"name": "r²SCAN+rVV10 supercell at one k-point, searched from several starting structures in PBEsol, corrected for its size, and set against HSE06's band edges, with the energies of the states that are stable or nearly so from a larger supercell of 96 atoms", "program": "VASP 6.6.1 for the supercells and the alignment of the band edges, and our DFT code for the host's permittivities, gap in HSE06 and competing phases, with our own scripts for the search, the relaxations and the size correction", "known_error": "As it's run here, 23 levels of single acceptors were 0.20 eV from measured ones on average, or 48% of their mean depth, and mostly too deep. It gave no value for 1 more, which may be the harder ones. The tests of the method as it's run here weren't blind: the calculation, and our rules for which values count, were refined after results on those cases had been seen, though nothing was fitted to them. With earlier builds and no larger supercell, a blind test missed our pass mark on 15 acceptors, whose depths were 0.20 eV from measured ones on average (75% of the mean depth), and mostly too large. Localised holes have come out as much as 0.8 eV too deep, which for Zn in Ga₂O₃ was 108% of the measured depth. Formation energies were checked only for 8 interstitial 3d metals in Si, and were 0.43 eV (16%) from measured ones on average, and mostly too low.", "formation_energies": "They are VASP's, all raised by 0.02 eV, which is our DFT code's difference from it on single points at a charge of −1, each with its own elements. That is because VASP's PAW files here are lighter."}, "values": {"host_band_gap_in_HSE06_eV": 2.94, "stable_charges": [0, -1], "further_charges_may_be_stable": true, "transition_levels": [{"charges": "0/-1", "rests_on": "the carrier's orbital in the distorted cell without it, which avoids self-interaction", "above_valence_band_eV": 0.92, "below_conduction_band_eV": 2.02, "kind": "hole localised at the defect"}], "formation_energy_with_fermi_level_at_valence_band_top_eV": {"+1": 2.23, "0": 2.03, "-1": 2.96}, "formation_energy_with_fermi_level_in_mid_gap_eV": 1.48, "growth_for_these_energies": {"favours_the_defect": "most", "chemical_potentials_from_elements_at_0_K_eV": {"K": -2.2, "Zn": -1.53}, "in_equilibrium_with": ["the phases into which the crystal would decompose, in its place", "solid ZnSe from the Materials Project", "solid K₂Se₃ from the Materials Project", "solid K₂MgZn₂Se₄ from Alexandria", "solid MgSe from the Materials Project"]}, "unpaired_electrons": {"0": 1, "-1": 0}, "capture_of_a_carrier": {"charge_before": 0, "captures": "electron", "zero_phonon_line_eV": 2.02, "relaxation_energy_eV": 0.38, "mean_phonon_energy_meV": 28, "huang_rhys_factor": 13.9, "classical_barrier_to_nonradiative_capture_eV": 1.74, "emission_peak_if_radiative_eV": 1.63, "emission_width_at_300_K_eV": 0.35}}, "bader_charges": {"method": "Bader's partition of r²SCAN+rVV10's density in our DFT code, on VASP's structures and spins, in units of e. They are usually much smaller than formal charges.", "by_the_cell's_charge": {"−1": {"guest": 0.77, "atom_that_it_replaces": 0.85, "nearest_neighbours": [{"element": "Se", "count": 4, "mean_charge": -1.39, "in_the_perfect_crystal": -1.25}]}}}, "second_code": {"method": "Our DFT code repeated the stable states in r²SCAN+rVV10 as single points on VASP's structures and spins, with its own PAW files and its own energies of the elements. It then searched each for a lower electronic state, with the spin free and the atoms held. The structures, the band edges, any change in a larger supercell and any hydrogen-like estimate are taken from the first calculation, so those aren't checked. For a localised carrier only the closed shell at its structure was repeated, since its energy is taken from that.", "levels_above_valence_band": {"(0/−1)": {"VASP_eV": 0.92, "dft_eV": 0.92, "difference_as_percent_of_the_gap": 0.0}}, "formation_energy_from_the_elements_in_mid_gap": {"VASP_eV": 0.79, "dft_eV": 0.81, "difference_as_percent": 2.9}, "search_by_charge": {"−1": "It found no state more than 0.05 eV lower."}}}, "HSE06": {"method": {"name": "HSE06 supercell at one k-point, with the atoms relaxed from where r²SCAN+rVV10 left them after a search in PBEsol, and corrected for its size, with r²SCAN+rVV10's changes of energy in a larger supercell of 96 atoms", "program": "Our DFT code, after the semilocal runs in VASP 6.6.1, with our own scripts for the search, the relaxations and the size correction", "known_error": "As it's run here, 22 levels of single acceptors were 0.12 eV from measured ones on average, or 29% of their mean depth. It gave no value for 2 more, which may be the harder ones. The tests of the method as it's run here weren't blind: the calculation, and our rules for which values count, were refined after results on those cases had been seen, though nothing was fitted to them. It usually binds a localised hole less deeply than the study in r²SCAN does."}, "values": {"host_band_gap_eV": 2.94, "stable_charges": [1, 0, -1], "further_charges_may_be_stable": true, "transition_levels": [{"charges": "+1/0", "above_valence_band_eV": 0.46, "below_conduction_band_eV": 2.49}, {"charges": "0/-1", "above_valence_band_eV": 0.49, "below_conduction_band_eV": 2.45}], "capture_of_a_carrier": {"charge_before": 0, "captures": "electron", "zero_phonon_line_eV": 2.45, "relaxation_energy_eV": 0.39, "mean_phonon_energy_meV": 26, "huang_rhys_factor": 15.0, "classical_barrier_to_nonradiative_capture_eV": 2.7, "emission_peak_if_radiative_eV": 2.06, "emission_width_at_300_K_eV": 0.35}}}, "DD-RSH-CAM": {"method": {"name": "DD-RSH-CAM supercell at one k-point, with the atoms relaxed from where r²SCAN+rVV10 left them after a search in PBEsol, and corrected for its size, with r²SCAN+rVV10's changes of energy in a larger supercell of 96 atoms", "program": "Our DFT code, after the semilocal runs in VASP 6.6.1, with our own scripts for the search, the relaxations and the size correction", "known_error": "As it's run here, 20 levels of single acceptors were 0.53 eV from measured ones on average, or 122% of their mean depth, and mostly too deep. We count that as a miss. It gave no value for 4 more, which may be the harder ones. The tests of the method as it's run here weren't blind: the calculation, and our rules for which values count, were refined after results on those cases had been seen, though nothing was fitted to them. Localised holes have come out over 1 eV too deep, which for Li in MgO is over 150% of the measured depth."}, "values": {"host_band_gap_eV": 3.75, "stable_charges": [2, 1, 0, -1], "further_charges_may_be_stable": true, "transition_levels": [{"charges": "+2/+1", "above_valence_band_eV": 0.31, "below_conduction_band_eV": 3.44}, {"charges": "+1/0", "above_valence_band_eV": 0.85, "below_conduction_band_eV": 2.9}, {"charges": "0/-1", "above_valence_band_eV": 0.87, "below_conduction_band_eV": 2.88}], "capture_of_a_carrier": {"charge_before": 0, "captures": "electron", "zero_phonon_line_eV": 2.88, "relaxation_energy_eV": 0.44, "mean_phonon_energy_meV": 27, "huang_rhys_factor": 16.5, "classical_barrier_to_nonradiative_capture_eV": 3.34, "emission_peak_if_radiative_eV": 2.44, "emission_width_at_300_K_eV": 0.37}}}}, "agreement": "The functionals r²SCAN+rVV10, HSE06 and DD-RSH-CAM agree that this defect can turn negative (an acceptor level), but not on whether it can also turn positive (a donor level): in r²SCAN+rVV10 it is stable at a charge of 0 and −1; in HSE06 at +1, 0 and −1; in DD-RSH-CAM at +2, +1, 0 and −1. A level counts here however deep it is, and needn't dope the crystal. Further charges may be stable in each. Of the levels that can be compared, (0/−1) differs most: r²SCAN+rVV10, HSE06 and DD-RSH-CAM put it 31%, 17% and 23% of the way up their gaps, and differ by 14% of the gap. These results aren't independent: the hybrids start from r²SCAN+rVV10's structures and spins, or from each other's, and try no other charge, and r²SCAN+rVV10 takes HSE06's band edges.", "formation_energy_from_the_elements_in_mid_gap": {"about": "The guest comes from its element at 0 K, and any atom that it replaces returns to its own, so no compound limits their chemical potentials. The Fermi level is in the middle of HSE06's gap, and each method has its own lowest charge there. The elements have r²SCAN's structures and magnetic orders in each method, but for weak moments and moves worth under 0.05 eV, and any change that r²SCAN found in a larger supercell is added in each. Unless it's noted otherwise, the r²SCAN and rev-vdW-DF2 values are VASP's, shifted by our DFT code's difference from it on single points in r²SCAN. The HSE06 value comes from the same code and supercells as its levels, with no dispersion forces. The rev-vdW-DF2 value comes from single points in VASP on r²SCAN's structures and spins, at each charge within 0.5 eV of the lowest in r²SCAN. HSE06's and rev-vdW-DF2's formation energies haven't been checked against measurements.", "r²SCAN+rVV10": {"program": "VASP, shifted towards our DFT code", "charge": -1, "energy_eV": 0.81}, "HSE06": {"program": "our DFT code", "charge": -1, "energy_eV": 1.27, "by_charge_with_fermi_level_at_valence_band_top_eV": {"+1": 1.8, "0": 2.25, "−1": 2.74}}, "rev-vdW-DF2": {"program": "VASP, shifted towards our DFT code", "charge": -1, "energy_eV": 1.02}, "agreement": {"on_the_sign": "they agree", "spread_eV": 0.46, "spread_as_percent_of_the_mean_size": 45}}, "explaining_quantities": {"about": "These are for the first supercell, and the charges that came out stable, except those whose energy is only an estimate. Each functional relaxes from the last one's structure, and stops once it's predicted to gain under 8 meV more (16 in r²SCAN, after its first step), so distances may be a few hundredths of an Å off its own minimum, or still the last one's. One k-point can split bonds that should be equal, by as much as 6% for a soft centre in a narrow gap, and so a splitting of that size doesn't show a real distortion. A guest's move off its site may be false too. Orbitals are Kohn–Sham ones at the supercell's one k-point, which misses the band edges, and count from that functional's own valence-band top with no correction for the cell's charge, so they aren't transition levels. The nearest atoms needn't all be bonded.", "host_band_edges_on_r²SCAN+rVV10's_structure_with_the_mean_potentials_aligned": {"r²SCAN+rVV10": {"valence_band_top_eV": 0.0, "conduction_band_bottom_eV": 2.42}, "HSE06": {"valence_band_top_eV": -0.35, "conduction_band_bottom_eV": 2.6}}, "host_static_permittivity_in_r²SCAN_principal_values": [7.8, 8.1, 8.1], "r²SCAN+rVV10": {"moments_and_shares": "within VASP's atomic spheres", "nearest_atoms_of_the_replaced_atom_Å": {"Se": [2.47, 2.47, 2.47, 2.47]}, "by_charge": {"0": {"nearest_atoms_Å": {"Se": [2.93, 2.96, 2.97, 2.99]}, "guest_off_its_site_Å": 0.42, "largest_move_of_a_host_atom_Å": 0.88, "percent_of_the_trapped_carrier_on_the_guest": 6}, "-1": {"no_atom_moved_in_this_functional": true, "nearest_atoms_Å": {"Se": [2.96, 2.96, 2.96, 2.97]}, "guest_off_its_site_Å": 0.06, "largest_move_of_a_host_atom_Å": 0.54, "the_cell's_moment_μB": 0, "highest_filled_orbital": {"eV": 0.25, "percent_on_the_guest": 3}, "lowest_empty_orbital": {"eV": 3.49, "percent_on_the_guest": 0}}}}, "HSE06": {"moments_and_shares": "Hirshfeld's and Voronoi's, in our DFT code", "nearest_atoms_of_the_replaced_atom_Å": {"Se": [2.47, 2.47, 2.47, 2.47]}, "by_charge": {"+1": {"nearest_atoms_Å": {"Se": [2.95, 2.96, 2.96, 3.33, 3.37, 3.39], "Zn": [3.26], "Mg": [3.27, 3.34]}, "guest_off_its_site_Å": 1.69, "largest_move_of_a_host_atom_Å": 1.19, "the_cell's_moment_μB": 0, "highest_filled_orbital": {"eV": 0.24, "percent_on_the_guest": 3}, "lowest_empty_orbital": {"eV": 3.17, "percent_on_the_guest": 1}}, "0": {"nearest_atoms_Å": {"Se": [2.98, 2.98, 3.0, 3.0]}, "guest_off_its_site_Å": 0.44, "largest_move_of_a_host_atom_Å": 0.97, "the_cell's_moment_μB": 1, "moment_on_the_guest_μB": 0.04, "highest_filled_orbital": {"eV": 0.14, "percent_on_the_guest": 3}, "lowest_empty_orbital": {"eV": 0.74, "percent_on_the_guest": 5}}, "-1": {"nearest_atoms_Å": {"Se": [2.93, 2.93, 2.94, 2.94]}, "guest_off_its_site_Å": 0.06, "largest_move_of_a_host_atom_Å": 0.52, "the_cell's_moment_μB": 0, "highest_filled_orbital": {"eV": 0.2, "percent_on_the_guest": 4}, "lowest_empty_orbital": {"eV": 4.08, "percent_on_the_guest": 1}}}}, "DD-RSH-CAM": {"moments_and_shares": "Hirshfeld's and Voronoi's, in our DFT code", "nearest_atoms_of_the_replaced_atom_Å": {"Se": [2.48, 2.48, 2.48, 2.48]}, "by_charge": {"+2": {"nearest_atoms_Å": {"Se": [2.93, 2.96, 3.03, 3.35, 3.45, 3.48, 3.53], "Mg": [3.21, 3.33], "Zn": [3.42]}, "guest_off_its_site_Å": 1.62, "largest_move_of_a_host_atom_Å": 1.08, "the_cell's_moment_μB": 1, "moment_on_the_guest_μB": 0.04, "highest_filled_orbital": {"eV": 0.17, "percent_on_the_guest": 3}, "lowest_empty_orbital": {"eV": 1.56, "percent_on_the_guest": 4}}, "+1": {"nearest_atoms_Å": {"Se": [2.92, 2.96, 2.96, 3.35, 3.36, 3.39], "Zn": [3.25], "Mg": [3.27, 3.32]}, "guest_off_its_site_Å": 1.7, "largest_move_of_a_host_atom_Å": 1.17, "the_cell's_moment_μB": 0, "highest_filled_orbital": {"eV": 0.29, "percent_on_the_guest": 3}, "lowest_empty_orbital": {"eV": 3.81, "percent_on_the_guest": 1}}, "0": {"nearest_atoms_Å": {"Se": [2.96, 2.96, 2.97, 3.0]}, "guest_off_its_site_Å": 0.43, "largest_move_of_a_host_atom_Å": 0.95, "the_cell's_moment_μB": 1, "moment_on_the_guest_μB": 0.04, "highest_filled_orbital": {"eV": 0.17, "percent_on_the_guest": 3}, "lowest_empty_orbital": {"eV": 1.46, "percent_on_the_guest": 5}}, "-1": {"nearest_atoms_Å": {"Se": [2.91, 2.91, 2.92, 2.92]}, "guest_off_its_site_Å": 0.06, "largest_move_of_a_host_atom_Å": 0.49, "the_cell's_moment_μB": 0, "highest_filled_orbital": {"eV": 0.23, "percent_on_the_guest": 4}, "lowest_empty_orbital": {"eV": 4.9, "percent_on_the_guest": 1}}}}}, "structure": {"host": {"relaxed_in": "r²SCAN+rVV10", "relaxed_by": "our DFT code", "cell": {"a": 4.081, "c": 5.816}, "sites": [["Mg", "1a", 0, 0, 0], ["Zn", "1c", 0.5, 0.5, 0.5], ["Se", "2g", 0, 0.5, 0.2628]], "starting_structure": "an ordered model of a disordered alloy, made by putting other elements into a structure from the Materials Project or the Crystallography Open Database and relaxing it with the learned potential PET-OMat"}, "defect_in_r²SCAN+rVV10": {"supercell_vectors_Å": [[-4.081, -8.161, -5.816], [4.081, -8.161, 5.816], [-8.161, 4.081, 5.816]], "the_16_nearest_atoms_from_the_guest_by_charge_Å": {"0": [["Se", -2.39, 0.02, -1.7], ["Se", 0.38, -2.27, 1.86], ["Se", 0.39, 2.31, 1.83], ["Se", 2.67, 0.02, -1.34], ["Zn", -4.0, -0.01, 0.19], ["Mg", -1.79, -2.2, -2.85], ["Mg", -1.75, 2.24, -2.87], ["Zn", 0.42, -4.04, 0.27], ["Zn", 0.34, 4.09, 0.26], ["Mg", -1.7, -2.05, 3.2], ["Mg", -1.7, 2.15, 3.18], ["Mg", 2.48, -2.04, -2.72], ["Mg", 2.46, 2.08, -2.72], ["Se", -1.62, -3.98, -1.09], ["Se", -3.67, 2.0, 1.52], ["Zn", 4.47, 0.05, 0.24]], "-1": [["Se", -0.02, -2.37, 1.76], ["Se", -2.46, 0.01, -1.64], ["Se", -0.03, 2.41, 1.72], ["Se", 2.47, 0.04, -1.65], ["Zn", 0.01, -4.06, 0.08], ["Zn", -0.07, 4.12, 0.06], ["Mg", 2.07, -2.04, -2.94], ["Zn", 4.16, 0.07, 0.05], ["Mg", 2.08, 2.11, -2.96], ["Mg", -2.17, 2.08, -2.96], ["Mg", -2.2, -2.05, -2.96], ["Mg", 2.08, -2.09, 3.02], ["Zn", -4.23, -0.01, -0.05], ["Mg", -2.11, -2.06, 3.04], ["Mg", 2.05, 2.18, 3.03], ["Mg", -2.13, 2.17, 3.01]]}}}, "notes": {"on all the methods": ["Charges from +3 to −1 were calculated, in a supercell of 48 atoms whose images lie 10.8 Å apart. There, at one mean-value k-point, away from Γ, VASP relaxed 57 defect structures with PBEsol, and then, with r²SCAN+rVV10, the best at each charge that the defect held. A relaxation stops, often at its first step in the second functional, once it is predicted to gain under 4 meV more in the first or 8 meV in the second (16 after its first step), and that gain is counted. One that runs out of steps may have up to 50 meV left. The size correction (after Kumagai and Oba) uses a static permittivity of 7.8 to 8.1 by axis. Of the structures in PBEsol, 28 began from random distortions, at charges of +2, +1 and −1, and seven of these came to no usable end. Where PBEsol left other forms near the best there, the lowest few were relaxed in r²SCAN+rVV10 too. Last, seven in PBEsol began from the best structure of a nearby charge. That stage found no clearly lower state that is counted.", "Only the nearest neighbours are listed, so longer bonds may be left out.", "Every value leaves out spin–orbit coupling, which in r²SCAN+rVV10 narrows the host's gap by 0.12 eV (5%).", "The host was relaxed with its symmetry kept. On a coarser k-mesh that both codes took, VASP's gap with the supercell's PAW files differs from our DFT code's in HSE06 by −0.015 eV (−0.5%), and in DD-RSH-CAM by −0.023 eV (−0.6%).", "DD-RSH-CAM's share of exact exchange comes from the electronic permittivity in r²SCAN, and wasn't made self-consistent. Fitted to the screening in the random-phase approximation on r²SCAN's bands, its inverse range is 1.19 Å⁻¹.", "The search can still miss a lower structure. In 91 settled defects of a random sample, twelve further random starting structures at each charge that they held lowered the least energy at some Fermi level by over 0.1 eV in 11, in r²SCAN's first supercell. The median of those falls was 0.4 eV (17% of the gap), and the largest 1.9 eV. Counting unstable charges too, 27 of 424 states fell by over 0.1 eV. This record's values include no such further random structures.", "To scale any error here, 0.1 eV is 3.4% of this crystal's gap in HSE06. The tests and other runs of ours that the methods' notes cite mostly used earlier builds of the programs."], "on r²SCAN+rVV10": ["Aligned by the mean electrostatic potential, HSE06's valence-band top lies 0.35 eV below r²SCAN+rVV10's, and its conduction-band bottom 0.18 eV above r²SCAN+rVV10's, whose gap is 2.42 eV with the supercell's settings. Unless it is said below, a deep level stays put while those edges move, so its depth changes by that edge's shift.", "With r²SCAN+rVV10, VASP also relaxed the states that are stable or nearly so in a larger supercell, of 96 atoms whose images lie 14.2 Å apart, and corrected them likewise. That changed their energies by +0.13 eV at +1, +0.12 eV at 0 with the hole trapped, +0.02 eV at 0 with the hole trapped in another way and −0.01 eV at −1. The results include those changes, while the structures are the first cell's. Any other charge takes the change of the nearest one that was repeated without a trapped carrier. Counting from the valence-band top, the first cell alone gave (0/−1) at 1.05 eV. A still larger cell might move (0/−1) by up to as much again, either way.", "At the level (0/−1) the hole is localised on a single Se (one with 1 K, 2 Mg and 1 Zn neighbours). Its energy is taken from the orbital that it empties, in the distorted cell with that orbital filled, since r²SCAN would spread it out, and moves with the valence-band top from r²SCAN to HSE06. It isn't known whether the defect can turn positive, since no starting structure put a second hole into the first one's distortion.", "At a charge of −1, it has 4 Se at 2.96 Å, where Zn had 4 Se at 2.46 Å. At a charge of 0 the defect has the localised hole. 61% of its orbital is on one Se, with 14% in all on two more Se and 6% on one K nearby. The first Se's bond to Zn, of 2.38 Å, lengthens by 0.10 Å, its 2 bonds to Mg, of 2.47 Å, lengthen by 0.11 Å, and its bond to K, of 2.96 Å, shortens by 0.02 Å. The Se moves 0.26 Å relative to those neighbours.", "At a charge of +1 it or the atoms near it can rearrange, but the best such structure that was found misses being stable by 0.19 eV where it comes nearest: it has 6 Se at 2.91 to 3.38 Å, 1 Zn at 3.24 Å and 2 Mg at 3.29 to 3.36 Å, where Zn had 4 Se at 2.46 Å, and lies 1.7 Å off the site, and 2 Se atoms have moved 1.1 to 1.2 Å off their sites, and two Se have formed a bond of 2.41 Å.", "These energies put the crystal 29 meV per atom above its competing phases of other formulas, which is within the functional's error, so it is taken as level with them, which narrows the chemical potentials' range or fixes them.", "At a charge of 0 the defect can capture an electron from the conduction-band bottom, which frees 2.02 eV. The atoms then move, by 5.5 amu^½ Å in mass-weighted distance, and give 0.38 eV to phonons, so the emission peaks at 1.63 eV. That relaxation includes its change of −0.01 eV from the first supercell to the larger one in r²SCAN+rVV10, since that cell changed the two charges' energies unequally. Of the first supercell's 0.39 eV, 0.14 eV is the correction for the cell's size, mostly for the ions' polarisation beyond it. The motion and its forces are only those within the cell. By the forces that set off that motion, the phonons' mean energy is 28 meV, and so the Huang–Rhys factor is 14. That makes the band 0.24 eV wide at half its height in the cold, and 0.35 eV at 300 K. The two states' parabolas cross 1.7 eV up, which is the classical barrier to capture without light. Any error in HSE06's gap passes into these energies. Stiff modes rule the phonons' mean energy, so the Huang–Rhys factor is a lower bound. In our tests of an earlier version of this method in GaN, emission peaks were 0.15 to 0.9 eV too low, or 4 to 26% of its gap.", "The supercell's shape and volume were held, and the strain around this K reaches its images, so the formation energies may be too high or too low.", "HSE06 often makes so wide a gap too narrow, by a few tenths of an eV or, in the widest, by over 2 eV, so levels may lie further from one edge or both than is given, and one just inside the true gap may be missed. The edges' error also passes into the formation energies of charged states, and of those with a shallow or localised carrier.", "The chemical potentials rest on energies at 0 K in r²SCAN+rVV10, by our DFT code, of the elements, the host and any competing phases, each relaxed within its symmetry and searched for lower magnetic states in small cells. Those phases were picked from lists of known and predicted crystals by earlier calculations and learned potentials' estimates, so one may have been missed. Unmeasured cells that seem to be only the host with a little of the guest weren't counted.", "The potentials depend on a compound of which our lists have no measured structure. If it isn't really so stable, the defect would usually cost less."], "on HSE06": ["Our DFT code then relaxed the perfect cell and six of the defect's structures in HSE06, on the same lattice but without dispersion forces. The perfect cell's atoms moved by up to 0.01 Å, which gained 0.00 eV, and the defect's structures were given the same moves beforehand. The valence-band top and the gap of 2.94 eV are HSE06's by our DFT code for the crystal's own cell, whose atoms were relaxed likewise, but on a k-mesh and with its symmetry kept. That hardly changed the gap.", "At each structure's end our DFT code searched for a lower electronic state, with the net spin free. The atoms were held in that search, so it can miss a state that is lower only once they have moved. For the states that count it found none more than 0.03 eV lower.", "With r²SCAN+rVV10, VASP also relaxed the states that are stable or nearly so in a larger supercell, of 96 atoms whose images lie 14.2 Å apart, and corrected them likewise. That changed their energies by +0.13 eV at +1, +0.12 eV at 0 and −0.01 eV at −1. HSE06 wasn't run in that cell, and its energies at those charges are given the same changes. A still larger cell might move a level by up to as much again, either way. Any other charge takes the change of the nearest one that was repeated without a trapped carrier. Where its own hole is spread and not trapped, that state takes the change of the one without it.", "As the Fermi level rises through the gap, the defect's charge goes from +1 to 0, then −1. (+1/0) lies 0.46 eV above the valence-band top and 2.49 eV below the conduction-band bottom. (0/−1) lies 0.49 eV above the valence-band top and 2.45 eV below the conduction-band bottom.", "Counting from the valence-band top, the study from r²SCAN+rVV10's energies, in the same gap, has (0/−1) at 0.92 eV. That study's energy at a charge of 0 isn't plain r²SCAN's, whose self-interaction tends to spread a carrier. The trapped hole's energy is taken from its orbital, as calculated in the same structure without that carrier.", "At a charge of −1, it has 4 Se at 2.94 Å, where Zn had 4 Se at 2.47 Å. At a charge of 0, with one unpaired electron and 56% of the atoms' spin on one Se, it has 4 Se at 2.99 Å, where Zn had 4 Se at 2.47 Å, and lies 0.4 Å off the site, and one Se atom has moved 1.0 Å away from the defect's site. At a charge of +1, it has 6 Se at 2.95 to 3.39 Å, 1 Zn at 3.26 Å and 2 Mg at 3.27 to 3.34 Å, where Zn had 4 Se at 2.47 Å, and lies 1.7 Å off the site, and 2 Se atoms have moved 1.1 to 1.2 Å off their sites, and two Se have formed a bond of 2.36 Å.", "The defect's own relaxation in HSE06 gained 0.05 eV at +3, 0.05 eV at +2, 0.02 eV at +1, 0.01 eV at 0 and 0.00 eV at −1. With self-interaction taken out, the study in r²SCAN traps a hole 0.92 eV from the valence-band top, at a charge of 0. Methods can differ by half an eV or more on such a carrier, even on one structure.", "At a charge of 0 the defect can capture an electron from the conduction-band bottom, which frees 2.45 eV. The atoms then move, by 6.0 amu^½ Å in mass-weighted distance, and give 0.39 eV to phonons, so the emission peaks at 2.06 eV. Of that relaxation, 0.08 eV is the correction for the cell's size, mostly for the ions' polarisation beyond it. The motion and its forces are only those within the cell. By the forces that set off that motion, the phonons' mean energy is 26 meV, and so the Huang–Rhys factor is 15. That makes the band 0.24 eV wide at half its height in the cold, and 0.35 eV at 300 K. The two states' parabolas cross 2.7 eV up, which is the classical barrier to capture without light. Any error in HSE06's gap passes into these energies. Stiff modes rule the phonons' mean energy, so the Huang–Rhys factor is a lower bound. This hybrid's light, as it's calculated here, wasn't checked against measurement.", "No starting structure put a second hole into the first one's distortion, so a state with two may lie lower than any here, which would deepen its level or add one.", "The charge 0 is stable by only 0.01 eV, which is within this method's error, so it may not be stable at all. HSE06 often makes so wide a gap too narrow, by a few tenths of an eV or, in the widest, by over 2 eV, so levels may lie further from one edge or both than is given, and one just inside the true gap may be missed.", "The search can miss holes that are trapped on separate anions, and the hybrid was given a further start for them only where its notes say so, on one choice of atoms. So a state with several holes may lie lower than any here, by some tenths of an eV or more, which would move or add levels on the valence band's side.", "This K has no valence electron left to give once the defect's charge is −1, so at +1 the further holes are on the host's atoms."], "on DD-RSH-CAM": ["Our DFT code then relaxed the perfect cell and six of the defect's structures in DD-RSH-CAM, on the same lattice but without dispersion forces. The perfect cell's atoms moved by up to 0.02 Å, which gained 0.04 eV, and the defect's structures were given the same moves beforehand. The valence-band top and the gap of 3.75 eV are DD-RSH-CAM's by our DFT code for the crystal's own cell, whose atoms were relaxed likewise, but on a k-mesh and with its symmetry kept. That widened the gap by 0.01 eV. DD-RSH-CAM's share of exact exchange falls from 100% at short range to 19% at long range, which is the inverse of the crystal's electronic permittivity, and is half way between at 0.4 Å.", "At each structure's end our DFT code searched for a lower electronic state, with the net spin free. The atoms were held in that search, so it can miss a state that is lower only once they have moved. For the states that count it found none more than 0.03 eV lower.", "With r²SCAN+rVV10, VASP also relaxed the states that are stable or nearly so in a larger supercell, of 96 atoms whose images lie 14.2 Å apart, and corrected them likewise. That changed their energies by +0.13 eV at +1, +0.12 eV at 0 and −0.01 eV at −1. DD-RSH-CAM wasn't run in that cell, and its energies at those charges are given the same changes. A still larger cell might move a level by up to as much again, either way. Any other charge takes the change of the nearest one that was repeated without a trapped carrier. Where its own hole is spread and not trapped, that state takes the change of the one without it.", "As the Fermi level rises through the gap, the defect's charge goes from +2 to +1, then 0, then −1. (+2/+1) lies 0.31 eV above the valence-band top and 3.44 eV below the conduction-band bottom. (+1/0) lies 0.85 eV above the valence-band top and 2.90 eV below the conduction-band bottom. (0/−1) lies 0.87 eV above the valence-band top and 2.88 eV below the conduction-band bottom.", "Counting from the valence-band top, the study from r²SCAN+rVV10's energies, in HSE06's gap of 2.9 eV, has (0/−1) at 0.92 eV. That puts (0/−1) 2.02 eV below HSE06's conduction-band bottom. That study's energy at a charge of 0 isn't plain r²SCAN's, whose self-interaction tends to spread a carrier. The trapped hole's energy is taken from its orbital, as calculated in the same structure without that carrier.", "At a charge of −1, it has 4 Se at 2.91 Å, where Zn had 4 Se at 2.47 Å. At a charge of 0, with one unpaired electron and 62% of the atoms' spin on one Se, it has 4 Se at 2.96 to 3.00 Å, where Zn had 4 Se at 2.47 Å, and lies 0.4 Å off the site, and one Se atom has moved 1.0 Å away from the defect's site. At a charge of +1, it has 6 Se at 2.92 to 3.39 Å, 1 Zn at 3.25 Å and 2 Mg at 3.27 to 3.32 Å, where Zn had 4 Se at 2.47 Å, and lies 1.7 Å off the site, and 2 Se atoms have moved 1.1 to 1.2 Å off their sites, and two Se have formed a bond of 2.37 Å. At a charge of +2, with one unpaired electron and 62% of the atoms' spin on one Se, it has 7 Se at 2.93 to 3.53 Å, 2 Mg at 3.21 to 3.33 Å and 1 Zn at 3.42 Å, where Zn had 4 Se at 2.47 Å, and lies 1.6 Å off the site, and 3 Se atoms have moved 0.8 to 1.1 Å off their sites, and two Se have formed a bond of 2.37 Å.", "The defect's own relaxation in DD-RSH-CAM gained 0.07 eV at +3, 0.10 eV at +2, 0.03 eV at +1, 0.01 eV at 0 and 0.01 eV at −1. With self-interaction taken out, the study in r²SCAN traps a hole 0.92 eV from the valence-band top, at a charge of 0. Methods can differ by half an eV or more on such a carrier, even on one structure.", "At a charge of 0 the defect can capture an electron from the conduction-band bottom, which frees 2.88 eV. The atoms then move, by 6.1 amu^½ Å in mass-weighted distance, and give 0.44 eV to phonons, so the emission peaks at 2.44 eV. Of that relaxation, 0.09 eV is the correction for the cell's size, mostly for the ions' polarisation beyond it. The motion and its forces are only those within the cell. By the forces that set off that motion, the phonons' mean energy is 27 meV, and so the Huang–Rhys factor is 16. That makes the band 0.26 eV wide at half its height in the cold, and 0.37 eV at 300 K. The two states' parabolas cross 3.3 eV up, which is the classical barrier to capture without light. Any error in DD-RSH-CAM's gap passes into these energies. Stiff modes rule the phonons' mean energy, so the Huang–Rhys factor is a lower bound. This hybrid's light, as it's calculated here, wasn't checked against measurement.", "No starting structure put a second hole into the first one's distortion, so a state with two may lie lower than any here, which would deepen its level or add one.", "The charge 0 is stable by only 0.01 eV, which is within this method's error, so it may not be stable at all.", "The search can miss holes that are trapped on separate anions, and the hybrid was given a further start for them only where its notes say so, on one choice of atoms. So a state with several holes may lie lower than any here, by some tenths of an eV or more, which would move or add levels on the valence band's side.", "This K has no valence electron left to give once the defect's charge is −1, so at +1 the further holes are on the host's atoms."]}, "run_times": ["HSE06 single point, with a search for lower states, in our DFT code, 2 runs (48 atoms): 74 to 129 s each on 8 vCPUs (AMD EPYC).", "HSE06 relaxation, with a search for lower states, in our DFT code, 7 runs (48 atoms): 86 to 1,384 s each on 8 vCPUs (AMD EPYC, Intel Xeon).", "HSE06 band edges of the host in our DFT code (4 atoms): 5 s on 16 vCPUs (AMD EPYC).", "HSE06 relaxation of the host's own cell in our DFT code (4 atoms): 27 s on 8 vCPUs (Intel Xeon).", "HSE06 band edges of the host in our DFT code (4 atoms): 19 s on 8 vCPUs (Intel Xeon).", "DD-RSH-CAM single point, with a search for lower states, in our DFT code, 2 runs (48 atoms): 92 to 221 s each on 8 vCPUs (AMD EPYC).", "DD-RSH-CAM relaxation, with a search for lower states, in our DFT code, 7 runs (48 atoms): 173 to 2,388 s each on 8 vCPUs (AMD EPYC, Intel Xeon).", "DD-RSH-CAM band edges of the host in our DFT code (4 atoms): 6 s on 16 vCPUs (AMD EPYC).", "DD-RSH-CAM relaxation of the host's own cell in our DFT code (4 atoms): 16 s on 8 vCPUs (Intel Xeon).", "DD-RSH-CAM band edges of the host in our DFT code (4 atoms): 14 s on 8 vCPUs (Intel Xeon).", "HSE06 single point of a reference in our DFT code, 2 runs (1 to 2 atoms): 9 to 15 s each on 8 vCPUs (AMD EPYC).", "r²SCAN+rVV10 single point, with a search for lower states, in our DFT code, 3 runs (48 atoms): 36 to 41 s each on 8 vCPUs (AMD EPYC).", "r²SCAN+rVV10 single point of a reference in our DFT code, 2 runs (1 to 2 atoms): 4 to 5 s each on 8 vCPUs (AMD EPYC)."]}